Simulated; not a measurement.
{"formula": "Hf2NbGa2", "space_group": "P4/mbm", "property": "orbital make-up of the electronic states", "method": {"name": "r²SCAN, with Löwdin's projections of the states", "program": "our DFT code", "known_error": "In our tests on 61 crystals, our DFT code and VASP agreed within 0.05 eV on a centre and 1 point on a share nine times in ten, but another choice of orbitals often changes a share by 10 to 60% of itself, and typically moves a centre by 0.1 eV, or by 0.3 for an early metal's d and 0.7 for a metal's p."}, "notes": ["Our DFT code projects the states on free atoms' orbitals, made orthogonal by Löwdin's method, and our own script averages over energy, so counts and shares are approximate.", "A shell's centre is the mean energy of the middle 80% of its filled states, over all its element's atoms, and its marks are the means around their 10% and 90% points. Its count includes its share of the bonds, so a formally empty shell has one too.", "Energies are from the Fermi level, and states are counted down to −17 eV. A shell may have gaps between its marks, so its centre is a mean and needn't be a level. Weight in a distant band can pull a mark far out, and the centre too.", "Densities of states are of both spins, and are converged to about 5%, except beside narrow peaks and in dips. Those at the Fermi level are averaged over about 0.1 eV, so beside a steep edge they take in its tail.", "The rest of the states lies in shells that aren't named, such as most elements' outer s, or in no orbital, as between the atoms. Most metals' empty p shells aren't projected on, so their neighbours' counts and shares take in part of that weight.", "These states are calculated without spin–orbit coupling, which would split Hf 5d."], "caution": "The crystal's structure or ground state is in some doubt; see the notes after the results.", "values": {"filled_shells": {"Hf 5d": {"electrons_per_atom": 3.0, "centre_eV": -1.71, "lower_mark_eV": -5.6, "upper_mark_eV": -0.4}, "Nb 4d": {"electrons_per_atom": 4.1, "centre_eV": -1.33, "lower_mark_eV": -3.9, "upper_mark_eV": -0.3}, "Ga 4s": {"electrons_per_atom": 1.0, "centre_eV": -6.75, "lower_mark_eV": -8.8, "upper_mark_eV": -3.3}, "Ga 4p": {"electrons_per_atom": 2.4, "centre_eV": -2.41, "lower_mark_eV": -6.0, "upper_mark_eV": -0.7}}, "states_at_the_fermi_level_per_eV_per_atom": 0.7, "mean_states_per_eV_per_atom_in_ranges_from_the_fermi_level": {"−1.5 to 0 eV": 1.07, "−0.3 to 0 eV": 0.7, "0 to 0.3 eV": 0.69, "0 to 1.5 eV": 0.4}, "shares_at_the_fermi_level_percent": {"Hf 5d": 43, "Nb 4d": 43, "Ga 4p": 8, "the rest": 6}, "states_at_the_fermi_level_per_eV_per_atom_of_its_element": {"Hf 5d": 0.75, "Nb 4d": 1.48, "Ga 4s": 0.005, "Ga 4p": 0.14}}, "structure": {"cell": {"a": 7.089, "c": 3.651}, "sites": [["Hf", "4g", 0.1778, 0.6778, 0], ["Nb", "2b", 0, 0, 0.5], ["Ga", "4h", 0.3754, 0.8754, 0.5]], "relaxed_in": "r²SCAN", "starting_structure": "a calculated one from the Alexandria database"}, "ground_state": {"method": "r²SCAN", "program": "our DFT code", "energy_above_hull_meV_per_atom": 57, "magnetic_order": "antiferromagnetic"}, "notes_on_the_results": {"notes": ["Within 1.5 eV of the Fermi level the density of states, per eV and atom and averaged over about 0.1 eV, is highest (1.53) at −0.60 eV. It stays above half of that from −1.73 to −0.33 eV, which reaches beyond those 1.5 eV. Within 1.5 eV of the Fermi level it is lowest (0.16) at the upper end of that range.", "The remaining notes are on the crystal's structure and ground state.", "DFT often gives a metal weak moments that the real one lacks, so this one's may not be real."]}, "run_times": {"this_property": ["Our DFT code, r²SCAN single point with density of states, 2 runs (20 atoms, 5×5×5 k-mesh, 900-point k-mesh for the density of states, spin-polarised): 73 s to 1.7 min each on 16 vCPUs (AMD EPYC)."]}}